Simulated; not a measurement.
{"material": "amorphous B₅₂H₂₀C₁₄Si₁₄ at 2.063 g/cm³", "family": "covalent amorphous films", "design": {"base": "B", "second": "C", "second_percent": 14, "third": "H", "third_percent": 20, "fourth": "Si", "fourth_percent": 14, "packing": 89}, "nominal_atomic_percent": {"B": 52.0, "C": 14.0, "H": 20.0, "Si": 14.0}, "method": "Learned potentials (NEPs) cooled 6 melts of about 115 atoms (starting temperature 2600 to 3100 K) at 6.8 to 27 K/ps, at the design's density. Of several coolings of each, the amorphous one of lowest energy was annealed by the learned potential PET-MAD. The amorphous ones were 6 from NEP89. r²SCAN+rVV10 then relaxed each glass's atoms at 0 K. Springs hindered gas molecules from forming while it was hot, and where there is Si they also hinder any O from bonding to C or H. The density is an input. So fast a quench leaves far more dangling bonds than a real film has, and the composition may really crystallise or unmix. VASP then calculated the cells in r²SCAN+rVV10 at one k-point, without spin. A cell counts as relaxed if no force is over 0.15 eV/Å. A learned potential proposes how the ions follow a strain or a field, and directions in which it slides are pinned. That can leave one cell's modulus a fifth too high. The moduli are Voigt's averages, an upper bound. Neighbours are counted within 0.4 Å of the sum of their covalent radii but not across four-membered rings, and their means are over the atoms other than hydrogen. The mean bond length averages each kind of bond's median, and leaves out bonds to hydrogen. The formation energy is from the elements' crystals and molecules, whose runs had their own cutoff and k-meshes, with no correction. The electrons' responses are plain r²SCAN's. The spectrum is of independent electrons on a finer mesh, with the empty bands raised by HSE06's shift. The index is at 633 nm, from ε∞ in a finite field, with that spectrum's dispersion. A defect's absorption can pull a cell's index below √ε∞.", "check_against_measurements": {"summary": "Against measurements on deposited films, at their measured densities, this method's mean error, and its root-mean-square error in a change, were: Young's modulus 15% high and 31% (9 cases, and 4 with no value); index 31% high and 76% (10 cases, and 7 with no value); dielectric constant κ 4% low and 23% (13 cases, and 1 with no value). Over amorphous materials of all sorts, they were 1% high and 2% for 50 bond lengths, and 1% high and 13% for 53 coordination numbers. The index did no better than predicting no change. No formation energy or thermal conductivity was compared.", "properties": {"Young's modulus": {"bar": "missed, with an error in a change of 31%, against a bar of 22% and 143% for predicting no change", "least_change_taken_as_resolved": "37%"}, "dielectric constant κ": {"bar": "missed, with an error in a change of 23%, against a bar of 15% and 40% for predicting no change", "least_change_taken_as_resolved": "27%"}, "mean bond length": {"bar": "missed, with an error in a change of 2.7% among films, against a bar of 2% and 22% for predicting no change", "least_change_taken_as_resolved": "4%"}, "mean coordination number": {"bar": "missed, with an error in a change of 13% (15% among films), against a bar of 10% and 69% for predicting no change", "least_change_taken_as_resolved": "17%"}}, "failed": {"refractive index": "an error in a change of 76%, against a bar of 3.5% and 18% for predicting no change"}}, "density_g_per_cm3": {"mean": 2.063, "standard_error": 0.0, "cells": 6}, "youngs_modulus_gpa": {"mean": 159.267, "standard_error": 2.564, "cells": 6}, "refractive_index": {"mean": 3.108, "standard_error": 0.011, "cells": 2}, "static_dielectric_constant": {"mean": 12.739, "standard_error": 0.146, "cells": 2}, "mean_coordination": {"mean": 4.971, "standard_error": 0.038, "cells": 6}, "mean_bond_length_angstrom": {"mean": 1.824, "standard_error": 0.005, "cells": 6}, "formation_energy_ev_per_atom": {"mean": 0.19, "standard_error": 0.018, "cells": 6}, "pressure_gpa": {"mean": -0.232, "standard_error": 0.317, "cells": 6}, "reuss_lower_bound_on_youngs_modulus_gpa": 152.731, "neighbours": {"B": {"B": {"number": 3.844, "median_distance_angstrom": 1.786}, "C": {"number": 0.704, "median_distance_angstrom": 1.601}, "H": {"number": 0.243, "median_distance_angstrom": 1.198}, "Si": {"number": 0.609, "median_distance_angstrom": 2.061}}, "C": {"B": {"number": 2.625, "median_distance_angstrom": 1.601}, "C": {"number": 0.229, "median_distance_angstrom": 1.528}, "H": {"number": 0.51, "median_distance_angstrom": 1.096}, "Si": {"number": 0.74, "median_distance_angstrom": 1.896}}, "H": {"B": {"number": 0.63, "median_distance_angstrom": 1.198}, "C": {"number": 0.355, "median_distance_angstrom": 1.096}, "Si": {"number": 0.116, "median_distance_angstrom": 1.559}}, "Si": {"B": {"number": 2.271, "median_distance_angstrom": 2.061}, "C": {"number": 0.74, "median_distance_angstrom": 1.896}, "H": {"number": 0.167, "median_distance_angstrom": 1.559}, "Si": {"number": 1.062, "median_distance_angstrom": 2.394}}}, "notes_on_the_results": {"remarks": ["Cell 2 gave no response to a field. Its ε∞ was very uneven or far too large, as a level in the gap can make it, and is left out.", "Cell 4 gave no response to a field. Its ε∞ was very uneven or far too large, as a level in the gap can make it, and is left out.", "HSE06's highest filled and lowest empty levels at Γ, which may be a defect's, lie 1.19, 0.64, 1.20, 0.56 eV apart in the cells. It puts the six levels on each side of the gap 0.51 eV further apart, on average, than r²SCAN does.", "The cells' own indices are 3.121, 3.100.", "These cells' mean spectrum absorbs at the index's wavelength (α is about 200,000 cm⁻¹), so that figure is the real part."]}, "run_times": ["melt and quenches on learned NEPs in LAMMPS, and an anneal on PET-MAD-S 1.6, 6 runs (114 to 116 atoms): 7,262 to 12,357 s each on 4 vCPUs (AMD EPYC).", "r²SCAN+rVV10 relaxation in VASP, 6 runs (114 to 116 atoms): 376 to 923 s each on 16 vCPUs (AMD EPYC, Intel Xeon).", "r²SCAN response to a field in VASP, 4 runs (114 to 116 atoms): 656 to 1,694 s each on 16 vCPUs (AMD EPYC, Intel Xeon).", "r²SCAN+rVV10 force constants in VASP, 4 runs (114 to 116 atoms): 464 to 908 s each on 16 vCPUs (AMD EPYC, Intel Xeon).", "r²SCAN+rVV10 elastic constants in VASP, 6 runs (114 to 116 atoms): 858 to 1,117 s each on 16 vCPUs (AMD EPYC, Intel Xeon).", "HSE06 levels in VASP, 4 runs (114 to 116 atoms): 51 to 81 s each on 16 vCPUs (AMD EPYC, Intel Xeon).", "r²SCAN optical spectrum in VASP, 4 runs (114 to 116 atoms): 221 to 435 s each on 16 vCPUs (AMD EPYC, Intel Xeon)."]}